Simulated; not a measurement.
{"formula": "MgV6O5F19", "space_group": "P1", "property": "effective masses", "method": {"name": "r²SCAN+U+rVV10 without spin–orbit coupling or phonons, as the bare bands' conductivity masses, averaged over each edge's carriers at 300 K", "program": "The DFT code and BoltzTraP2 26.3.1"}, "notes": ["A carrier's mass is the harmonic mean over directions.", "The distance to the next band is the least at one k-point, among the states within 0.1 eV of the edge.", "The moments are held in their order, which a real crystal may have lost at 300 K. Another order, even of nearly the same energy, can halve or double a heavy mass.", "Values are capped at 50 mₑ. A heavier mass is only rough, and the interpolation's noise can make it far too light.", "The calculated cell is nearly 6 copies of a smaller one. That folds the bands, so the next band can be the same one, brought from another wavevector.", "These masses can depend strongly on the U, and with the same U two codes differed by a quarter in one of our tests. Real carriers in such a crystal may hop as small polarons, which are left out.", "The remaining notes are on the crystal's structure and ground state.", "In our tests on five chlorides and bromides, the gap in r²SCAN with a U was up to 1.5 eV too narrow. We have tested no fluoride, whose gap may be several eV too narrow.", "r²SCAN+U+rVV10 can choose the wrong magnetic order, or give one to a crystal that really has none.", "A U can give moments to a compound with one d electron that really has none, as it does the metal SrVO₃, and VO₂, whose ions really pair."], "caution": "Some of these results are doubtful; see the notes after them.", "structure": {"cell": {"a": 5.367, "b": 5.299, "c": 13.302, "alpha": 78.52, "beta": 89.94, "gamma": 90.36}, "sites": [["Mg", "1a", 0.0075, -0.0055, 0.017], ["V", "1a", 0.2612, 0.3588, 0.8348], ["V", "1a", 0.2894, 0.9233, 0.5144], ["V", "1a", 0.3203, 0.6548, 0.1964], ["V", "1a", 0.6941, 0.8402, 0.8362], ["V", "1a", 0.7533, 0.1741, 0.1983], ["V", "1a", 0.7713, 0.4507, 0.5165], ["O", "1a", 0.4616, 0.6826, 0.508], ["O", "1a", 0.4754, 0.0533, 0.8384], ["O", "1a", 0.477, 0.3792, 0.1999], ["O", "1a", 0.5388, 0.8749, 0.1919], ["O", "1a", 0.5389, 0.5645, 0.8332], ["F", "1a", 0.044, 0.9628, 0.1699], ["F", "1a", 0.0541, 0.264, 0.5224], ["F", "1a", 0.0507, 0.6272, 0.8462], ["F", "1a", 0.2177, 0.3747, 0.7065], ["F", "1a", 0.2755, 0.0845, 0.3874], ["F", "1a", 0.2505, 0.7206, 0.0564], ["F", "1a", 0.265, 0.2596, 0.977], ["F", "1a", 0.2213, 0.6224, 0.3221], ["F", "1a", 0.2696, 0.9065, 0.6458], ["F", "1a", 0.5693, 0.1549, 0.5235], ["F", "1a", 0.7371, 0.4481, 0.6461], ["F", "1a", 0.7935, 0.0581, 0.3267], ["F", "1a", 0.7587, 0.7644, 0.9768], ["F", "1a", 0.7547, 0.2239, 0.0561], ["F", "1a", 0.7447, 0.5292, 0.3843], ["F", "1a", 0.7979, 0.9264, 0.711], ["F", "1a", 0.9694, 0.1163, 0.8635], ["F", "1a", 0.9666, 0.4549, 0.1894], ["F", "1a", 0.9806, 0.7667, 0.5095]], "relaxed_in": "r²SCAN+U+rVV10 (U = 1 eV on V)", "starting_structure": "a calculated one from the Materials Project"}, "values": {"electron_mass_mₑ": 15, "electron_masses_by_direction_mₑ": {"along [110]": 5.0, "along [1−10]": "over 50", "normal to the ab plane": "over 50"}, "electron_mass_within_layers_mₑ": 9.8, "electron_density_of_states_mass_mₑ": 12, "effective_density_of_conduction_states_at_300_K_per_cm3": 1e+21, "distance_to_the_next_conduction_band_of_its_spin_eV": 0.01, "hole_mass_mₑ": 12, "hole_masses_by_direction_mₑ": {"at 3° from b": 4.7, "at 3° from a": 24, "normal to the ab plane": "over 50"}, "hole_mass_within_layers_mₑ": 7.8, "hole_density_of_states_mass_mₑ": 12, "effective_density_of_valence_states_at_300_K_per_cm3": 9.9e+20, "distance_to_the_next_valence_band_of_its_spin_eV": 0.03}, "ground_state": {"method": "r²SCAN+U+rVV10", "program": "dft", "energy_above_hull_meV_per_atom": 39, "magnetic_order": "antiferromagnetic"}, "notes_on_the_results": {"notes": ["Electrons: 4.98 mₑ along [110], 230 along [1−10] and 2000 normal to the ab plane, with a harmonic mean of 14.6. Within the layers the mass runs from 4.98 mₑ along [110] to 230 along [1−10], with a harmonic mean of 9.76, or 9.06 with the heavier counted as 50. Their density-of-states mass, with all bands and valleys, is 11.9 mₑ. At the edge's own wavevector, the next band of its spin lies 0.08 eV higher. Among the states within 0.1 eV of the edge, that vertical distance falls to about 0.01 eV.", "Holes: 4.65 mₑ at 3° from b, 23.7 at 3° from a and over 100000 normal to the ab plane, with a harmonic mean of 11.7. Within the layers the mass runs from 4.65 mₑ at 3° from b to 23.7 at 3° from a, with a harmonic mean of 7.77. Their density-of-states mass, with all bands and valleys, is 11.6 mₑ. At the edge's own wavevector, the next band of its spin lies 0.05 eV lower. Among the states within 0.1 eV of the edge, that vertical distance falls to about 0.03 eV.", "The gap of these bands, 1.36 eV, is well under HSE06's, 2.98, but HSE06 can overstate the gaps of such compounds, so either may be the nearer.", "The remaining notes are on the crystal's structure and ground state.", "The crystal's relaxation moved far from the starting structure."], "on_the_method": {"known_error": "We have no test on magnets or on bands as narrow as its electrons' and holes', whose masses depend strongly on the functional and the U, and whose real carriers often hop as small polarons."}}, "run_times": {"this_property": ["r²SCAN+U+rVV10 single point with band energies, 8 runs (62 atoms, 64 k-points, spin-polarised): from 2.5 min (bands at 2 k-points) to 8.1 min (bands at 160 k-points) on 16 vCPUs (AMD EPYC), summing to 44 min.", "BoltzTraP2, band interpolation and Boltzmann transport (62 atoms, 24 bands, 310 irreducible k-points): 5 s on 4 vCPUs (AMD EPYC).", "Together these used 12 vCPU-hours."]}}